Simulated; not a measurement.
{"property": "migration barrier of a dopant or an impurity", "host": "ZrSiO4", "host_structure": "zircon-type", "guest": "W", "defect": "interstitial W", "charge": 6, "unpaired_electrons": 0, "choice_of_charge": "A rough first look in r²SCAN tried the charges +6, +5, +4, +3 and +2. This one was taken as the lowest of those over part of the gap. It needn't be the stable one at a given Fermi level.", "definition": "The highest point of the lowest path that was found on which the guest can travel without end in at least one direction, counted from the defect's lowest form (a form is a relaxed local minimum), at a fixed charge and spin. As for diffusion in equilibrium, the path needn't pass through that form, though a guest that starts there has to get out of it first. The guest may take a host atom's site while that atom stays beside it (within 3.3 Å for the lowest form, unless the path has a lower one, and about 4.7 Å on the way, or 0.3 Å more in the larger cell). It leaves out the energy to form the defect, and any trapping at others.", "method": "Plane-wave PAW DFT in our DFT code, on the host's r²SCAN lattice, with the supercell fixed and all atoms free. Forms were relaxed from many starts and joined by climbing-image elastic bands, in r²SCAN at 420 eV, in 96 sites with one mean-value k-point. The search then went on from its low forms and hops in 324 sites with the Γ point. In all it took 163 relaxations and 134 bands in r²SCAN. r²SCAN's barrier is from single points on the deciding structures, at 520 eV with one mean-value k-point. HSE06's adds to each of those the change from r²SCAN to HSE06 in the 96-site cell, where both relaxed the forms and the bands. HSE06 had no search of its own. The barrier has no spin polarisation. Single points at 420 eV, with the searches' k-points, then tested the lowest form and the highest saddle against r²SCAN's triplet and, if that lay under 2.5 eV above, against a start with opposite spins. Warnings about magnetism can come from those. A charged cell has a uniform background, and no correction, which would nearly cancel in a barrier. There is no zero-point, thermal, spin–orbit or added dispersion term.", "known_errors": "Against measured barriers of interstitials, r²SCAN missed 13 in covalent semiconductors, mostly silicon, by 0.11 eV on average (at worst 0.75 too low); 5 of H, Li and He in TiO₂, SnO₂ and In₂O₃ by 0.42 eV on average (at worst 1.15 too low); and 10 loosely measured ones, most in nitrides, by 0.43 eV on average (at worst 1.15 too low). HSE06 did about as well. None was of a halogen or in HfO₂, ZrO₂ or Al₂O₃, and a measured barrier can include trapping or be along a harder direction. The search can miss a lower form or path. A second one, with other random starts and twice the effort, moved 3 of 97 barriers by over 0.1 eV. VASP, on the same structures, came within 0.02 eV of 18 r²SCAN barriers of closed-shell defects in hosts with a gap, on average, and 0.11 at worst.", "migration_barrier_eV": {"r2SCAN": 1.42, "HSE06": 1.46}, "r2SCAN_barrier_is_for_travel": "along [0 0 1]", "directions": {"about": "These are r²SCAN's as relaxed, and those by extent count from form A. Directions and planes are in the conventional cell, and stand for their equivalents, which together may span more dimensions than one path does. All but the lowest had a lighter search, and so are upper bounds.", "r2SCAN_barriers_by_extent_of_travel_eV": {"along [0 0 1]": 1.42, "in all three dimensions": 2.07}}, "path": {"about": "Structures and energies here are r²SCAN's as relaxed, before the final single points, and energies count from form A. A letter stands for all of a form's copies by symmetry, and a hop may be taken either way. Up to five of the lowest forms are listed, with those on the path. Other atoms than those named may lie well off their sites.", "forms": {"A": {"r2SCAN_energy_eV": 0.0, "is": "W between the sites. Nearest to the guest are 4 O at 1.76 to 1.84 Å."}, "B": {"r2SCAN_energy_eV": 0.17, "is": "W between the sites. Nearest to the guest are 4 O at 1.80 to 1.84 Å."}, "C": {"r2SCAN_energy_eV": 0.83, "is": "W between the sites. Nearest to the guest are 5 O at 1.76 to 2.02 Å."}, "D": {"r2SCAN_energy_eV": 0.89, "is": "W between the sites. Nearest to the guest are 5 O at 1.76 to 1.99 Å."}, "E": {"r2SCAN_energy_eV": 0.9, "is": "W between the sites. Nearest to the guest are 6 O at 1.85 to 2.07 Å."}, "F": {"r2SCAN_energy_eV": 1.13, "is": "W between the sites, with a displaced Si atom 3.3 Å from it. Nearest to the guest are 4 O at 1.76 to 1.94 Å and 1 O at 2.15 Å."}}, "hops": [{"hop": 1, "between": ["F", "A"], "largest_moves": "Si by 1.2 Å", "r2SCAN_energies_along_it_eV": [1.13, 1.21, 1.16, 0.83, 0.41, 0.0]}, {"hop": 2, "between": ["D", "F"], "largest_moves": "W by 0.9 Å", "r2SCAN_energies_along_it_eV": [0.89, 1.06, 1.33, 1.21, 1.21, 1.13]}, {"hop": 3, "between": ["D", "C"], "largest_moves": "Si by 0.8 Å and O by 0.8 Å", "r2SCAN_energies_along_it_eV": [0.89, 1.07, 1.38, 1.05, 0.83]}, {"hop": 4, "between": ["C", "C"], "largest_moves": "W by 0.9 Å", "r2SCAN_energies_along_it_eV": [0.83, 1.12, 1.42, 1.41, 1.12, 0.83], "is_the_highest": true}], "a_sequence_of_hops_that_repeats": [1, 2, 3, 4, 3, 2, 1], "at_the_highest_saddle": "Nearest to the guest are 2 O at 1.76 Å and 3 O at 1.97 to 2.07 Å."}, "r2SCAN_as_relaxed_by_sites_in_the_supercell_eV": {"96": 1.42, "324": 1.42, "96, for the larger cell's form and saddle": 1.38}, "structures": {"about": "The cells are the host's r²SCAN ones. The atoms are those within 4.5 Å of the guest, in Å from it, as r²SCAN relaxed them. The saddle needn't lie beside the lowest form.", "space_group": "I4_1/amd (141)", "conventional_cell_ang": [[6.624, 0.0, 0.0], [0.0, 6.624, 0.0], [0.0, 0.0, 5.988]], "supercell_ang": [[-9.935, 9.935, 8.982], [9.935, -9.935, 8.982], [9.935, 9.935, -8.982]], "lowest_form": ["W 0.00 0.00 0.00", "O 1.39 1.04 -0.31", "O -1.39 1.04 0.31", "O 0.24 -0.51 1.75", "O -0.24 -0.51 -1.75", "O -1.76 -1.49 0.34", "O 1.76 -1.49 -0.34", "Zr 1.77 -0.25 -2.47", "Zr -1.77 -0.25 2.47", "O -0.43 3.11 -1.17", "O 0.43 3.11 1.17", "Si -2.93 -1.52 -0.77", "Si 2.94 -1.52 0.77", "O -2.92 -0.42 -1.90", "O 2.92 -0.42 1.90", "O 1.65 1.84 -2.68", "O -1.65 1.84 2.68", "Zr -1.67 3.20 0.77", "Zr 1.67 3.20 -0.76", "O -0.48 -3.59 -1.15", "O 0.48 -3.59 1.15", "O -1.67 -2.39 2.71", "O 1.67 -2.39 -2.71", "O -1.63 1.78 -3.25", "O 1.63 1.78 3.25", "Si -1.65 3.05 -2.23", "Si 1.65 3.05 2.23", "Zr -1.60 -3.70 0.90", "Zr 1.60 -3.70 -0.90", "Zr -1.67 -0.24 -3.79", "Zr 1.67 -0.24 3.80", "O -3.72 -0.09 1.85", "O 3.72 -0.09 -1.85", "O 0.45 -0.24 -4.21", "O -0.45 -0.24 4.21", "O -2.87 3.05 -1.15", "O 2.87 3.05 1.15", "O -1.54 -2.32 -3.36", "O 1.54 -2.32 3.36", "O -2.87 -3.13 -1.25", "O 2.88 -3.13 1.25"], "highest_saddle": ["W 0.00 0.00 0.00", "O -0.08 -1.40 1.06", "O 1.53 0.10 -0.87", "O 0.04 1.91 0.47", "O -2.00 -0.01 -0.23", "O -0.51 -1.02 -1.73", "O 1.19 0.56 2.12", "O -0.77 1.91 -1.76", "Si -2.10 -1.31 -1.32", "O -1.96 0.83 2.01", "Si 1.37 2.07 1.57", "Zr 1.44 2.29 -1.55", "O 1.56 -2.53 -1.06", "Zr -2.24 -1.36 1.77", "Zr -2.23 2.26 0.13", "O 2.58 -1.52 1.27", "O -2.22 -2.47 -0.24", "O 2.50 2.25 0.45", "Zr 1.40 -1.27 -2.95", "O 1.31 0.86 -3.30", "Zr 1.31 -1.32 3.15", "Si 2.63 -2.58 0.11", "O -0.83 -1.26 3.51", "Si -1.99 2.01 -2.87", "O -3.10 -1.22 -2.52", "Si -2.00 2.04 3.11", "O -3.22 2.06 -1.80", "O 1.24 3.16 2.70", "O -2.02 3.28 2.02", "O 3.39 -1.09 -2.51", "O 3.44 2.07 -1.86", "O 1.13 -3.33 2.71", "O -2.03 -3.38 2.06", "O -1.98 0.80 -3.95", "O 1.22 4.22 -0.99"]}, "warnings_in_any_run_including_those_set_aside": {"cutoff_below_recommended": "The cutoff of 420 eV is below the recommended 500 eV.", "changed_orbitals": "An atom's p, d or f electrons moved to other orbitals or atoms between two SCF runs.", "neb_end_point": "The last end point is at least 0.036 eV higher than another geometry on the same side of the energy maximum, so the barrier from this end point is underestimated."}, "run_times": ["a first look at one charge, with several r²SCAN relaxations side by side, in our DFT code (97 atoms): 683 s on 16 vCPUs (Intel Xeon).", "a stretch of the search, which is many r²SCAN relaxations and elastic bands, in our DFT code, 4 runs (97 to 325 atoms): 321 to 6,144 s each on 16 vCPUs (AMD EPYC).", "r²SCAN single point, in our DFT code, 2 runs (97 atoms): 17 to 19 s each on 16 vCPUs (AMD EPYC).", "r²SCAN single point, at the higher cutoff and on the finer mesh, in our DFT code, 5 runs (325 atoms): 100 to 119 s each on 16 vCPUs (AMD EPYC).", "relaxations in r²SCAN and then in HSE06, in our DFT code, 2 runs (97 atoms): 74 to 78 s each on 16 vCPUs (AMD EPYC).", "elastic bands in r²SCAN and then in HSE06, with their ends' relaxations, in our DFT code, 3 runs (97 atoms): 338 to 346 s each on 16 vCPUs (AMD EPYC).", "HSE06 single point, in our DFT code (97 atoms): 51 s on 16 vCPUs (AMD EPYC).", "r²SCAN single points that test a closed shell against spin-polarised states, in our DFT code, 3 runs (97 to 325 atoms): 49 to 246 s each on 16 vCPUs (AMD EPYC)."]}